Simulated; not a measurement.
{"formula": "Cu3N", "space_group": "Pm-3m", "property": "point defect", "of": {"defect": "O on N's site"}, "method": {"name": "r²SCAN supercell at one k-point, searched from several starting structures in PBEsol, relaxed in VASP, given its energies by single points in our DFT code, corrected for its size, and set against HSE06's band edges", "program": "VASP 6.6.1 for the supercells' structures, with our DFT code for their energies, our DFT code for the band edges and the permittivity, and pydefect 0.10.1 for the correction", "known_error": "Twenty donors' levels were 0.15 eV from measured ones on average, but the seven deeper than 0.1 eV were 0.4 off and the worst 1.4; formation energies were 0.5 eV off for Schottky and Frenkel pairs, nearly all in halides, and a like calculation of neutral oxygen vacancies was 0.8 eV off. All those tests but the oxygen vacancies' had VASP's energies for the supercells, and not our DFT code's. The cells weren't relaxed again in our DFT code, which would usually change the energies only slightly."}, "notes": ["Charges from +1 to −1 were calculated, in a supercell of 64 atoms whose images lie 10.7 Å apart. There, at one mean-value k-point, away from Γ, VASP relaxed eight defect structures with PBEsol, and then, with r²SCAN, the best at each charge that the defect held. A relaxation stops, often at its first step in the second functional, once it is predicted to gain under 4 meV more in the first or 8 meV in the second, and that gain is counted. One that runs out of steps may have up to 50 meV left. The size correction (after Kumagai and Oba) uses a static permittivity of 12.9.", "Aligned by the mean electrostatic potential, HSE06's valence-band top lies 0.70 eV below r²SCAN's, and its conduction-band bottom 0.09 eV below r²SCAN's, whose gap is 0.25 eV with the supercell's settings. Unless it is said below, a deep level stays put while those edges move, so its depth changes by that edge's shift.", "Only the nearest neighbours are listed, so longer bonds may be left out."], "caution": "Some of these results are doubtful; see the notes after them.", "values": {"host_band_gap_eV": 0.87, "stable_charges": [1, 0], "transition_levels": [{"charges": "+1/0", "above_valence_band_eV": 0.85, "below_conduction_band_eV": 0.02, "kind": "shallow donor"}], "formation_energy_with_fermi_level_at_valence_band_top_eV": {"+1": 0.23, "0": 1.08}, "formation_energy_with_fermi_level_in_mid_gap_eV": 0.67, "growth_for_these_energies": {"chemical_potentials_from_elements_at_0_K_eV": {"O": -1.54, "N": 0.0}, "in_equilibrium_with": ["the phases into which the crystal would decompose, in its place", "elemental Cu", "solid CuO from the Materials Project"]}}, "structure": {"cell": {"a": 3.788}, "sites": [["Cu", "3c", 0, 0.5, 0.5], ["N", "1b", 0.5, 0.5, 0.5]], "relaxed_in": "r²SCAN", "starting_structure": "a measured one from the Crystallography Open Database"}, "ground_state": {"method": "r²SCAN", "program": "our DFT code", "energy_above_hull_meV_per_atom": 242, "magnetic_order": "none"}, "notes_on_the_results": {"notes": ["The formation energies and levels are from single points in our DFT code with r²SCAN, at the same k-point, on the structures that VASP relaxed: the perfect cell's and the defect's at charges of +1, 0 and −1. The elements' energies are our DFT code's too, as the chemical potentials are. The structures, the spins, the orbitals that decide which states count and the band masses are VASP's. So are r²SCAN's own gap and band edges above.", "The level (+1/0) is shallow: no deeper state of its electron was found by a search that began in PBEsol, and a hydrogen-like model with a calculated band mass of 0.22 free-electron masses binds it by roughly 0.018 eV.", "At a charge of +1, it has 6 Cu at 1.93 Å, where N had 6 Cu at 1.89 Å.", "By these energies the crystal can't form from N₂ at 1000 K and 1 bar (−1.03 eV for N), so, of the growths that its competing phases allow, the one that needs the least of that gas is taken, whether or not it is the best. These energies put the crystal 238 meV per atom above its competing phases of other formulas, so it is taken as level with them, which narrows the chemical potentials' range or fixes them.", "With the Fermi level at the valence-band top, the formation energy is 3.25 eV at a charge of −1. By these runs that charge is never stable, and in a larger cell the defect may not keep it.", "No growth is in equilibrium with so unstable a crystal. Its own atoms' chemical potentials are on average 0.24 eV higher than those that are used, and one element's may be several times that, which would shift the formation energies, but not the levels.", "The remaining notes are on the crystal's structure and ground state.", "Learned potentials relaxed some other structures of this formula and put them higher, and DFT didn't calculate them, so one may still be lower.", "In r²SCAN, a gap as narrow as this crystal's is often half the real one, or less."]}, "run_times": {"this_property": ["Our DFT code, r²SCAN single point, 5 runs: from 4 s (4 atoms, 256 k-points) to 55 s (64 atoms, 1 k-point, spin-polarised) on 4 vCPUs, summing to 2.0 min.", "Our DFT code, HSE06 single point with band energies (4 atoms, 256 k-points, bands at 1 k-point): 12 s on 16 vCPUs (AMD EPYC).", "Our DFT code, HSE06 single point (4 atoms, 256 k-points): 6 s on 16 vCPUs (AMD EPYC).", "Our DFT code, r²SCAN single point with band energies (4 atoms, 500 k-points, bands at 4 k-points): 5 s on 4 vCPUs (AMD EPYC).", "Our DFT code, r²SCAN DFPT Γ-point phonons, permittivity and Born charges with their ground state (4 atoms, 500 k-points, 5,324-point k-mesh for the density and further k-points of its own for the field's response): 89 s on 4 vCPUs (Intel Xeon).", "pydefect, finite-size charge corrections, 8 runs: 3 s each on 4 vCPUs (AMD EPYC), summing to 24 s.", "Its runs, timed or not, include those on the perfect crystal, and any on an element, but not those behind its hull of competing phases."]}}